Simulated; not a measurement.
{"material": "amorphous Si₅₆Zr₂₂Ge₁₃Al₉ oxide", "family": "silicate glasses and oxynitrides", "design": {"base": "Si", "second": "Al", "second_percent": 9, "third": "Ge", "third_percent": 13, "fourth": "Zr", "fourth_percent": 22, "nitrogen": 0}, "nominal_atomic_percent": {"Al": 3.05, "Ge": 4.4, "O": 66.16, "Si": 18.95, "Zr": 7.45}, "method": "One cell of this glass, which learned potentials quenched from the melt and DFT then relaxed. One cell's values scatter about the glass's. Springs kept the hot anions from pairing. So fast a quench leaves more disorder than a real glass has, and the composition may really crystallise or unmix. VASP then calculated the cells in r²SCAN+rVV10 at one k-point, without spin. A cell counts as relaxed if no force is over 0.15 eV/Å. A learned potential proposes how the ions follow a strain or a field, and directions in which it slides are pinned. That can leave one cell's modulus a fifth too high. The moduli are Voigt's averages, an upper bound. Neighbours are counted within 1.32 times the cation's usual distance to its three nearest anions, and their means are over the cations. The mean bond length averages each kind of bond's median. The formation energy is from the elements' crystals and molecules, whose runs had their own cutoff and k-meshes, with no correction. The electrons' responses are plain r²SCAN's. The spectrum is of independent electrons on a finer mesh, with the empty bands raised by HSE06's shift. Tauc's line is fitted where α is 30,000 to 200,000 per cm, and no gap is given where it ends well below the cells' lowest transitions. The index is at 633 nm, from ε∞ in a finite field, with that spectrum's dispersion.", "check_against_measurements": {"summary": "Against measurements on dense films and bulk glasses of oxides and oxynitrides, this method's mean error, and its root-mean-square error in a change, were: density 1% low and 5% (45 cases); Young's modulus 18% low and 21% (29 cases); index 1% high and 3% (34 cases); dielectric constant κ 3% low and 37% (76 cases); Tauc gap 13% low and 23% (31 cases, and 1 with no value). Over amorphous materials of all sorts, they were 1% high and 2% for 50 bond lengths, and 1% high and 13% for 53 coordination numbers. No formation energy or thermal conductivity was compared.", "properties": {"density": {"bar": "met", "least_change_taken_as_resolved": "12%"}, "Young's modulus": {"bar": "missed, with an error in a change of 21% (23% among films), against a bar of 11% and 64% for predicting no change", "least_change_taken_as_resolved": "26%"}, "refractive index": {"bar": "missed, with an error in a change of 4.1% among films, against a bar of 3.5% and 19% for predicting no change", "least_change_taken_as_resolved": "7%"}, "dielectric constant κ": {"bar": "missed, with an error in a change of 37% (45% among films), against a bar of 15% and 90% for predicting no change", "least_change_taken_as_resolved": "45%"}, "Tauc gap": {"bar": "missed, with an error in a change of 23%, against a bar of 9% and 39% for predicting no change", "least_change_taken_as_resolved": "26%"}, "mean bond length": {"bar": "missed, with an error in a change of 2.7% among films, against a bar of 2% and 22% for predicting no change", "least_change_taken_as_resolved": "4%"}, "mean coordination number": {"bar": "missed, with an error in a change of 13% (15% among films), against a bar of 10% and 69% for predicting no change", "least_change_taken_as_resolved": "17%"}}}, "atoms_in_the_cell": {"Al": 4, "Ge": 4, "O": 66, "Si": 19, "Zr": 7}, "density_g_per_cm3": 3.107, "youngs_modulus_gpa": 78.555, "mean_coordination": 4.324, "mean_bond_length_angstrom": 1.765, "formation_energy_ev_per_atom": -2.957, "static_dielectric_constant": 6.788, "refractive_index": 1.643, "tauc_gap_ev": 5.561, "bulk_modulus_gpa": 51.879, "shear_modulus_gpa": 31.482, "electronic_dielectric_constant": 2.651, "hse06_gap_between_levels_at_gamma_ev": 5.055, "failures": [], "structure_from_the_learned_potential": {"cubic_cell_side_angstrom": 11.213, "positions_angstrom": {"Al": [[3.49, 3.742, 0.949], [5.919, 5.586, 1.21], [7.574, 8.677, 5.148], [6.879, 5.894, 7.158]], "Ge": [[6.782, 9.997, 10.724], [4.237, 0.287, 10.035], [0.97, 5.154, 11.044], [0.069, 9.075, 7.787]], "O": [[9.162, 3.033, 0.053], [8.922, 5.051, 4.905], [4.58, 4.747, 1.928], [0.261, 6.676, 5.025], [6.239, 8.618, 4.054], [1.554, 8.471, 8.511], [9.769, 2.472, 4.508], [9.462, 6.095, 10.79], [4.923, 3.4, 4.486], [6.009, 6.799, 8.347], [9.859, 7.351, 1.981], [0.648, 5.179, 9.313], [8.189, 9.609, 9.806], [7.518, 7.189, 6.133], [6.806, 3.979, 9.282], [2.104, 4.62, 4.977], [2.79, 10.955, 2.69], [5.939, 0.007, 9.786], [1.302, 8.783, 2.957], [2.406, 0.261, 5.953], [0.633, 6.693, 0.515], [2.132, 6.275, 6.923], [9.19, 0.546, 2.673], [9.306, 8.278, 4.747], [7.51, 10.354, 5.689], [6.67, 0.324, 3.474], [4.015, 8.57, 2.449], [4.596, 2.459, 6.879], [10.318, 8.678, 10.977], [3.74, 9.437, 7.191], [0.381, 9.88, 6.279], [7.176, 4.521, 0.641], [0.1, 0.301, 4.357], [1.327, 0.459, 0.583], [10.907, 4.53, 3.31], [8.524, 3.714, 2.639], [3.728, 7.497, 9.205], [0.129, 2.125, 2.459], [2.268, 3.574, 7.819], [2.89, 2.246, 1.613], [7.241, 1.841, 1.384], [8.497, 5.605, 7.867], [0.607, 2.204, 9.647], [3.121, 9.31, 4.723], [4.812, 3.264, 11.045], [6.133, 7.062, 1.984], [4.321, 4.317, 8.744], [7.244, 10.426, 1.149], [3.594, 1.631, 9.132], [5.34, 5.874, 10.64], [2.141, 4.413, 2.37], [0.211, 1.382, 6.75], [4.97, 11.095, 5.495], [10.593, 10.245, 8.856], [10.33, 7.697, 7.575], [4.06, 0.256, 0.524], [9.775, 0.12, 11.027], [4.523, 6.563, 4.068], [0.309, 3.814, 0.746], [6.745, 1.802, 5.631], [3.266, 10.111, 9.635], [5.808, 8.515, 10.557], [6.282, 4.445, 6.435], [11.161, 4.778, 6.633], [9.575, 3.244, 8.56], [2.686, 4.848, 10.888]], "Si": [[5.335, 7.271, 9.677], [10.347, 1.303, 3.546], [0.778, 0.189, 5.855], [3.599, 10.358, 5.834], [8.021, 3.247, 1.187], [0.695, 3.707, 2.362], [3.079, 8.949, 8.571], [9.726, 9.964, 10.198], [5.258, 7.736, 3.168], [7.583, 0.462, 2.167], [3.697, 2.855, 8.105], [2.722, 0.675, 1.363], [9.468, 3.972, 3.909], [10.265, 7.205, 0.418], [6.512, 0.255, 5.104], [2.798, 9.397, 3.138], [5.727, 3.063, 5.847], [1.145, 5.543, 5.833], [5.433, 4.256, 9.997]], "Zr": [[3.741, 4.801, 3.823], [11.012, 1.637, 0.054], [2.522, 5.543, 8.654], [8.684, 4.553, 9.655], [9.494, 6.464, 6.262], [0.139, 2.998, 7.868], [10.847, 7.923, 3.565]]}}, "structure_relaxed_by_dft": {"cubic_cell_side_angstrom": 11.198, "positions_angstrom": {"Al": [[3.471, 3.743, 0.935], [5.917, 5.585, 1.208], [7.566, 8.671, 5.169], [6.873, 5.878, 7.156]], "Ge": [[6.779, 9.987, 10.703], [4.225, 0.298, 10.03], [0.952, 5.158, 11.015], [0.076, 9.047, 7.78]], "O": [[9.155, 3.019, 0.065], [8.896, 5.056, 4.893], [4.578, 4.738, 1.911], [0.264, 6.661, 5.011], [6.236, 8.61, 4.069], [1.56, 8.438, 8.504], [9.764, 2.478, 4.5], [9.476, 6.075, 10.79], [4.929, 3.385, 4.453], [6.011, 6.774, 8.355], [9.857, 7.351, 1.994], [0.633, 5.181, 9.277], [8.178, 9.593, 9.77], [7.507, 7.187, 6.149], [6.792, 3.97, 9.263], [2.093, 4.589, 4.949], [2.782, 10.955, 2.705], [5.928, 0.011, 9.767], [1.321, 8.76, 2.946], [2.401, 0.254, 5.944], [0.652, 6.704, 0.511], [2.141, 6.259, 6.895], [9.179, 0.552, 2.662], [9.293, 8.271, 4.77], [7.513, 10.347, 5.705], [6.671, 0.317, 3.484], [4.031, 8.579, 2.438], [4.572, 2.468, 6.853], [10.299, 8.676, 10.964], [3.744, 9.433, 7.201], [0.385, 9.839, 6.257], [7.159, 4.509, 0.627], [0.099, 0.289, 4.344], [1.324, 0.444, 0.579], [10.886, 4.532, 3.288], [8.494, 3.713, 2.637], [3.73, 7.482, 9.195], [0.128, 2.125, 2.448], [2.25, 3.583, 7.801], [2.848, 2.26, 1.615], [7.212, 1.836, 1.386], [8.494, 5.583, 7.854], [0.632, 2.22, 9.637], [3.132, 9.288, 4.723], [4.787, 3.24, 11.022], [6.142, 7.056, 1.985], [4.309, 4.312, 8.731], [7.244, 10.403, 1.15], [3.571, 1.624, 9.103], [5.327, 5.859, 10.635], [2.139, 4.438, 2.344], [0.196, 1.358, 6.746], [4.969, 11.085, 5.499], [10.593, 10.234, 8.839], [10.328, 7.659, 7.587], [4.062, 0.278, 0.54], [9.746, 0.131, 11.006], [4.51, 6.561, 4.056], [0.301, 3.812, 0.733], [6.744, 1.806, 5.635], [3.255, 10.094, 9.652], [5.807, 8.497, 10.556], [6.262, 4.447, 6.422], [11.144, 4.761, 6.618], [9.556, 3.221, 8.56], [2.671, 4.838, 10.857]], "Si": [[5.33, 7.255, 9.676], [10.336, 1.304, 3.538], [0.773, 0.173, 5.845], [3.601, 10.341, 5.837], [8.002, 3.235, 1.185], [0.698, 3.709, 2.346], [3.079, 8.938, 8.579], [9.712, 9.96, 10.174], [5.263, 7.734, 3.164], [7.567, 0.457, 2.167], [3.677, 2.856, 8.085], [2.713, 0.68, 1.372], [9.451, 3.977, 3.897], [10.266, 7.207, 0.426], [6.512, 0.26, 5.114], [2.81, 9.392, 3.137], [5.718, 3.062, 5.83], [1.145, 5.521, 5.815], [5.418, 4.241, 9.985]], "Zr": [[3.74, 4.792, 3.801], [11.002, 1.636, 0.053], [2.517, 5.553, 8.638], [8.671, 4.543, 9.646], [9.485, 6.454, 6.255], [0.13, 2.984, 7.855], [10.838, 7.94, 3.579]]}}, "run_times": ["melt and quench on the learned potential PET-MAD-S 1.6 (with VASP's single points, to correct its pressure), 6 runs (100 to 101 atoms): 6,429 to 18,368 s each on 4 vCPUs (AMD EPYC).", "r²SCAN+rVV10 relaxation in VASP, 6 runs (100 to 101 atoms): 475 to 1,329 s each on 16 vCPUs (AMD EPYC, Intel Xeon).", "r²SCAN response to a field in VASP, 4 runs (100 to 101 atoms): 973 to 3,204 s each on 16 vCPUs (AMD EPYC).", "r²SCAN response to a field in VASP (again, by damped steps, as the Born charges had missed their sum rule), 2 runs (100 to 101 atoms): 1,821 to 2,164 s each on 16 vCPUs (AMD EPYC, Intel Xeon).", "r²SCAN+rVV10 force constants in VASP, 4 runs (100 to 101 atoms): 945 to 1,862 s each on 16 vCPUs (AMD EPYC, Intel Xeon).", "r²SCAN+rVV10 elastic constants in VASP, 6 runs (100 to 101 atoms): 1,563 to 3,244 s each on 16 vCPUs (AMD EPYC, Intel Xeon).", "HSE06 levels in VASP, 4 runs (100 to 101 atoms): 204 to 349 s each on 16 vCPUs (AMD EPYC, Intel Xeon).", "r²SCAN optical spectrum in VASP, 4 runs (100 to 101 atoms): 603 to 1,096 s each on 16 vCPUs (AMD EPYC, Intel Xeon)."]}